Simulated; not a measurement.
{"formula": "C15H17ClCuN2O2", "space_group": "P-1", "property": "electric field gradients and quadrupole couplings", "method": {"name": "r²SCAN+rVV10", "program": "dft", "known_error": "In our tests on 74 crystals, none a known magnet or with a U, 83 quadrupole couplings lay typically 10% from the measured ones, but small ones can be far off, and in four salts with nearly degenerate d orbitals Fe's Mössbauer splittings were mostly 1.6 to 3 times too large."}, "notes": ["The gradients are for atoms at rest. Vzz is the tensor's principal value of largest size. A coupling is the size of eQVzz/h, for the isotope's tabulated quadrupole moment Q (Stone, IAEA, INDC(NDS)-0833, 2021). A site's number counts its element's sites in the structure's order.", "The gradients are those of the magnetic state, whose order, uneven filling of the orbitals or slight distortion can give a site a gradient or an asymmetry that the structure's symmetry forbids. Where it makes a site's atoms differ, the largest is given. An NQR line leaves out the hyperfine field of that order, which would split it.", "Our tests had no ²H, and no ¹⁴N in a molecule. Where water or a CH₃, NH₃ or NH₄ group turns, a measured coupling is an average, and can be far smaller.", "The remaining notes are on the crystal's structure and ground state.", "r²SCAN binds monovalent Cu in oxides too weakly against divalent Cu and the metal, by about 0.1 eV for each Cu atom in our test against measurement. So it makes Cu₂O unstable against CuO and Cu, though the real one is stable. r²SCAN binds monovalent Cu in halides too weakly against divalent Cu and the metal, by 0.3 to 0.5 eV for each Cu atom in our tests against measurement. So it makes the real CuCl, CuBr and CuI unstable, and halides with less Cu too stable.", "Without a U, the gap in r²SCAN+rVV10 of a compound with moments on an open d shell can be several times too narrow.", "r²SCAN+rVV10 can choose the wrong magnetic order, or give one to a crystal that really has none."], "caution": "Some of these results are doubtful; see the notes after them.", "structure": {"cell": {"a": 7.039, "b": 8.918, "c": 11.661, "alpha": 101.93, "beta": 101.07, "gamma": 92.8}, "sites": [["N", "2i", 0.1163, 0.3531, 0.2473], ["N", "2i", 0.1943, 0.3565, 0.0385], ["H", "2i", 0.0422, 0.2631, 0.5019], ["H", "2i", 0.0086, 0.155, -0.0023], ["H", "2i", 0.084, -0.001, 0.3854], ["H", "2i", 0.0736, 0.4861, 0.404], ["H", "2i", 0.14, 0.9699, 0.1806], ["H", "2i", 0.2514, 0.2616, 0.8734], ["H", "2i", 0.2587, 0.1273, 0.0325], ["H", "2i", 0.2809, -0.0226, 0.6085], ["H", "2i", 0.2897, 0.6291, 0.5634], ["H", "2i", 0.3318, 0.3837, 0.7363], ["H", "2i", 0.3526, 0.8971, 1], ["H", "2i", 0.418, 0.8757, 0.7981], ["H", "2i", 0.3892, 0.1528, 0.5889], ["H", "2i", 0.4369, 0.8198, 0.2105], ["H", "2i", 0.4678, 0.5016, 0.5941], ["H", "2i", 0.4699, 0.2972, 0.3749], ["H", "2i", 0.5326, -0.0015, 0.608], ["Cu", "2i", 0.1798, 0.5234, 0.17], ["C", "2i", 0.0692, 0.2453, 0.4117], ["C", "2i", 0.0901, 0.0996, 0.3472], ["C", "2i", 0.0842, 0.369, 0.3586], ["C", "2i", 0.1208, 0.0826, 0.2315], ["C", "2i", 0.13, 0.212, 0.1831], ["C", "2i", 0.1486, 0.2036, 0.0564], ["C", "2i", 0.2431, 0.3672, 0.9389], ["C", "2i", 0.2895, 0.508, 0.906], ["C", "2i", 0.2938, 0.655, 0.9835], ["C", "2i", 0.3355, 0.498, 0.7923], ["C", "2i", 0.3443, 0.785, 0.9403], ["C", "2i", 0.3803, 0.6267, 0.7505], ["C", "2i", 0.3829, 0.7714, 0.8272], ["C", "2i", 0.4112, 0.0583, 0.6357], ["C", "2i", 0.4193, 0.6138, 0.6272], ["O", "2i", 0.254, 0.6767, 0.0904], ["O", "2i", 0.4438, 0.1112, 0.7619], ["Cl", "2i", 0.1674, 0.7141, 0.3272]], "relaxed_in": "r²SCAN+rVV10", "starting_structure": "a measured one from the Crystallography Open Database"}, "values": {"sites": {"N1": {"Vzz_1e21_V_per_m2": -5.41, "asymmetry": 0.04, "isotope": "14N", "quadrupole_coupling_size_MHz": 2.68, "highest_NQR_line_MHz": 2.04}, "N2": {"Vzz_1e21_V_per_m2": -3.89, "asymmetry": 1.0, "isotope": "14N", "quadrupole_coupling_size_MHz": 1.92, "highest_NQR_line_MHz": 1.92}, "H1": {"Vzz_1e21_V_per_m2": 2.75, "asymmetry": 0.07, "isotope": "2H", "quadrupole_coupling_size_MHz": 0.19, "highest_NQR_line_MHz": 0.146}, "H2": {"Vzz_1e21_V_per_m2": 2.66, "asymmetry": 0.05, "isotope": "2H", "quadrupole_coupling_size_MHz": 0.184, "highest_NQR_line_MHz": 0.14}, "H3": {"Vzz_1e21_V_per_m2": 2.8, "asymmetry": 0.03, "isotope": "2H", "quadrupole_coupling_size_MHz": 0.193, "highest_NQR_line_MHz": 0.146}, "H4": {"Vzz_1e21_V_per_m2": 2.8, "asymmetry": 0.06, "isotope": "2H", "quadrupole_coupling_size_MHz": 0.193, "highest_NQR_line_MHz": 0.148}, "H5": {"Vzz_1e21_V_per_m2": 2.81, "asymmetry": 0.06, "isotope": "2H", "quadrupole_coupling_size_MHz": 0.194, "highest_NQR_line_MHz": 0.149}, "H6": {"Vzz_1e21_V_per_m2": 2.5, "asymmetry": 0.09, "isotope": "2H", "quadrupole_coupling_size_MHz": 0.173, "highest_NQR_line_MHz": 0.133}, "H7": {"Vzz_1e21_V_per_m2": 2.68, "asymmetry": 0.07, "isotope": "2H", "quadrupole_coupling_size_MHz": 0.185, "highest_NQR_line_MHz": 0.143}, "H8": {"Vzz_1e21_V_per_m2": 2.77, "asymmetry": 0.08, "isotope": "2H", "quadrupole_coupling_size_MHz": 0.191, "highest_NQR_line_MHz": 0.147}, "H9": {"Vzz_1e21_V_per_m2": 2.78, "asymmetry": 0.02, "isotope": "2H", "quadrupole_coupling_size_MHz": 0.192, "highest_NQR_line_MHz": 0.145}, "H10": {"Vzz_1e21_V_per_m2": 2.81, "asymmetry": 0.08, "isotope": "2H", "quadrupole_coupling_size_MHz": 0.194, "highest_NQR_line_MHz": 0.149}, "H11": {"Vzz_1e21_V_per_m2": 2.91, "asymmetry": 0.07, "isotope": "2H", "quadrupole_coupling_size_MHz": 0.201, "highest_NQR_line_MHz": 0.155}, "H12": {"Vzz_1e21_V_per_m2": 2.66, "asymmetry": 0.05, "isotope": "2H", "quadrupole_coupling_size_MHz": 0.184, "highest_NQR_line_MHz": 0.141}, "H13": {"Vzz_1e21_V_per_m2": 2.7, "asymmetry": 0.09, "isotope": "2H", "quadrupole_coupling_size_MHz": 0.186, "highest_NQR_line_MHz": 0.144}, "H14": {"Vzz_1e21_V_per_m2": 3.69, "asymmetry": 0.13, "isotope": "2H", "quadrupole_coupling_size_MHz": 0.255, "highest_NQR_line_MHz": 0.199}, "H15": {"Vzz_1e21_V_per_m2": 2.78, "asymmetry": 0.04, "isotope": "2H", "quadrupole_coupling_size_MHz": 0.192, "highest_NQR_line_MHz": 0.146}, "H16": {"Vzz_1e21_V_per_m2": 2.81, "asymmetry": 0.03, "isotope": "2H", "quadrupole_coupling_size_MHz": 0.194, "highest_NQR_line_MHz": 0.147}, "H17": {"Vzz_1e21_V_per_m2": 2.72, "asymmetry": 0.09, "isotope": "2H", "quadrupole_coupling_size_MHz": 0.188, "highest_NQR_line_MHz": 0.145}, "Cu": {"Vzz_1e21_V_per_m2": -3.52, "asymmetry": 0.71, "Vzz_axis": "at 89° to its shortest bond (to O)", "isotope": "63Cu", "quadrupole_coupling_size_MHz": 18.7, "highest_NQR_line_MHz": 10.1}, "C1": {"Vzz_1e21_V_per_m2": 2.93, "asymmetry": 0.05}, "C2": {"Vzz_1e21_V_per_m2": 4.18, "asymmetry": 0.04}, "C3": {"Vzz_1e21_V_per_m2": 3.16, "asymmetry": 0.96}, "C4": {"Vzz_1e21_V_per_m2": 2.68, "asymmetry": 0.17}, "C5": {"Vzz_1e21_V_per_m2": 2.79, "asymmetry": 0.83}, "C6": {"Vzz_1e21_V_per_m2": 2.36, "asymmetry": 0.34}, "C7": {"Vzz_1e21_V_per_m2": 4.12, "asymmetry": 0.36}, "C8": {"Vzz_1e21_V_per_m2": 1.33, "asymmetry": 0.68}, "C9": {"Vzz_1e21_V_per_m2": -3.02, "asymmetry": 0.77}, "C10": {"Vzz_1e21_V_per_m2": 3.05, "asymmetry": 0.27}, "C11": {"Vzz_1e21_V_per_m2": 1.87, "asymmetry": 0.54}, "C12": {"Vzz_1e21_V_per_m2": 2.33, "asymmetry": 0.33}, "C13": {"Vzz_1e21_V_per_m2": 3.53, "asymmetry": 0.05}, "C14": {"Vzz_1e21_V_per_m2": 3.7, "asymmetry": 0.06}, "C15": {"Vzz_1e21_V_per_m2": 0.69, "asymmetry": 0.12}, "O1": {"Vzz_1e21_V_per_m2": 12.3, "asymmetry": 0.36, "isotope": "17O", "quadrupole_coupling_size_MHz": 7.59, "highest_NQR_line_MHz": 2.22}, "O2": {"Vzz_1e21_V_per_m2": -16.7, "asymmetry": 0.95, "isotope": "17O", "quadrupole_coupling_size_MHz": 10.3, "highest_NQR_line_MHz": 2.76}, "Cl": {"Vzz_1e21_V_per_m2": 12.0, "asymmetry": 0.24, "isotope": "35Cl", "quadrupole_coupling_size_MHz": 23.6, "highest_NQR_line_MHz": 11.9}}}, "ground_state": {"method": "r²SCAN+rVV10", "program": "dft", "energy_above_hull_meV_per_atom": 193, "magnetic_order": "antiferromagnetic", "kind_of_order_is_decided_in_this_method": false}, "notes_on_the_results": {"notes": ["By Löwdin's projections, Cu's d orbitals hold 9.34 electrons, and dxy + dx²−y² − (dxz + dyz)/2 − dz² is −0.51, with z along the axis of Vzz. These counts move charge from anions to cations, so they compare only between sites with like neighbours, and to about 0.03 electron. A positive imbalance makes Vzz more positive, but uneven p orbitals, which aren't counted, often outweigh it.", "Where the asymmetry is near 1, Vzz's sign and axis say little.", "The remaining notes are on the crystal's structure and ground state.", "Its volume ends 8% smaller than in the measured structure from which it began. The calculation leaves out thermal and zero-point expansion.", "The magnetic order is undecided, since the lowest states are too close to rank with confidence."]}, "run_times": {"this_property": ["r²SCAN+rVV10 single point with electric field gradients (76 atoms, 72 k-points, spin-polarised): 3.3 min on 16 vCPUs (AMD EPYC).", "r²SCAN+rVV10 single point (76 atoms, 72 k-points, spin-polarised): 3.9 min on 16 vCPUs (AMD EPYC).", "Together these used 1.9 vCPU-hours."]}}